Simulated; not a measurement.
{"reaction": "TiCl3Br → TiCl3 + Br", "what": "Loss of Br from bromotrichlorotitanium as a radical, in the gas", "about": "Each species is calculated as one uncharged molecule in vacuum, in its lowest form found, whatever its form in a real solid, liquid or vapour. Molecules are chosen to fill series, and some have never been made.", "series": ["Loss of Br from MCl3Br as a radical, in the gas", "Loss of X from TiCl3X as a radical, in the gas", "Loss of Br from TiBrZ3 as a radical, in the gas"], "method": {"program": "The DFT code, in Gaussian basis sets, with all electrons and scalar relativity (X2C).", "structures": "Shapes, conformers and spins were searched with the learned potential OrbMol-v2. The lowest few of each spin were then relaxed in PBE0-D3(BJ), which also gave the harmonic vibrations. That used x2c-TZVPPall on C and H, and the energies' basis on other atoms.", "energies": "Single points on those structures, each with a search for lower electronic states, in x2c-TZVPPall (quadruple zeta from K on) with added diffuse functions, and with no counterpoise correction. Open shells are unrestricted, and so is a singlet where that lowers it. Each species has the spin that is lowest in ωB97M-V, which is the main method. ωB97M(2) is a double hybrid. Its second-order term can fail badly for a partly filled d shell, above all in the first row.", "CCSD(T)": "On restricted Hartree–Fock orbitals, in x2c-TZVPPall, plus MP2's change on going to x2c-QZVPPall with added diffuse functions. Hf to Hg instead have cc-pwCVTZ-PP and cc-pwCVQZ-PP, with core potentials. The valence is correlated, with any shells just under it, and the rest is frozen. It isn't extrapolated to a complete basis.", "thermal_terms": "An ideal gas at 1 bar, of rigid rotors with PBE0-D3(BJ)'s unscaled harmonic vibrations. The entropy of modes under about 100 cm⁻¹ is damped by Grimme's formula. Only one conformer counts, so entropies and free energies of floppy molecules are rough. All the methods share these terms, and the spin–orbit shift.", "charges_and_bond_orders": "Intrinsic charges and spin populations come from the DFT code's own form of intrinsic atomic orbitals, and bond orders are Wiberg–Mayer indices in similar orbitals.", "spin_orbit_coupling": "Only degenerate radicals' first-order lowering is counted, from their PBE0 orbitals, or for a free atom from the DFT code's built-in PBE atom."}, "check_against_measurements": "On 30 measured transition metals' bond enthalpies (nearly all to F, Cl or methyl, and none of them to Zr or Hf), ωB97M-V is off by a mean of 18 kJ/mol (4.8%), and passes the marks that were set beforehand. Its changes between like molecules are 23% off, and 47 of the 49 clear ones have the right sign. The other methods' mean errors are PBE0-D3(BJ) 3.7%, r²SCAN-D4 6.2%, ωB97M(2) 5.3%, CCSD(T) 3.8% on 25. CCSD(T)'s leaves out 1 case with a free Cu atom or opposed spins, withheld by a rule made after this check showed that such values can be far off.", "check_of_the_search": "Of 139 random reactions that were searched again, with 2.5 times the effort and other random starts, 0 of 263 species and 2 of 32 saddles came out over 4 kJ/mol lower. The largest fall in a barrier was 41 kJ/mol (13%). The reaction enthalpies moved by a mean of 0.1 kJ/mol (0.04%). That leaves out 1 whose repeat hadn't ended.", "doubts": ["Some of these results are doubtful; see the notes after them."], "products_less_reactants": {"enthalpy_at_298_K_kJ_per_mol": {"ωB97M-V": 274.0, "PBE0-D3(BJ)": 302.8, "r²SCAN-D4": 338.8, "ωB97M(2)": 316.0, "CCSD(T)": 312.7}, "agreement": "The 5 values agree on its sign. They span 65 kJ/mol, or 24% of ωB97M-V's.", "its_parts_kJ_per_mol": {"ωB97M-V electronic energy": 291.7, "spin–orbit shift": -15.4, "PBE0-D3(BJ) zero-point energy": -4.3, "heating to 298 K": 2.0}, "PBE0-D3(BJ)_entropy_at_298_K_J_per_mol_K": 136, "ωB97M-V_Gibbs_energy_at_1_bar_kJ_per_mol": {"298 K": 233, "500 K": 206, "700 K": 179}, "D3(BJ)_dispersion's_part_of_PBE0's_value_kJ_per_mol": 10.1}, "the_broken_bond_in_PBE0-D3(BJ)": {"ligand": "Br", "distances_Å": {"Ti–Br": 2.311}, "bond_order": 1.12, "relaxed_force_constant_N_per_m": 226, "ligand's_intrinsic_charge_e": -0.26, "ligand's_Bader_charge_e": -0.47, "electronic_energy_to_part_the_unrelaxed_fragments_kJ_per_mol": 350, "their_relaxation_afterwards_kJ_per_mol": {"the rest": -30, "the ligand": 0}}, "ceilings_on_the_rate": {"method": "A rough ceiling, as no path was searched: the equilibrium constant, times the rate at which the two products would rejoin if every collision of hard spheres 5 Å across did so, and at most kT/h. A barrier to rejoining, a change of spin or the need to line up makes the real rate lower, perhaps by powers of ten. It's the forward rate alone, in the high-pressure limit, so a small molecule at a reactor's pressure can be far slower, and a surface far faster. The rates aren't checked against measurements, and an error of 10 kJ/mol changes one 8-fold at 300 °C. The methods share their entropies, whose error can be tenfold too, and isn't in the spread.", "200 °C": {"log10_of_the_rate_per_s": {"ωB97M-V": -13.4, "PBE0-D3(BJ)": -16.6, "r²SCAN-D4": -20.6, "ωB97M(2)": -18.1, "CCSD(T)": -17.7}, "spread_across_methods_in_powers_of_ten": 7.2, "in_ωB97M-V": {"set_by": "the products' parting", "ΔH_kJ_per_mol": 274, "log10_of_the_prefactor_of_exp(−ΔH/RT)_per_s": 16.8}}, "300 °C": {"log10_of_the_rate_per_s": {"ωB97M-V": -8.2, "PBE0-D3(BJ)": -10.8, "r²SCAN-D4": -14.1, "ωB97M(2)": -12.0, "CCSD(T)": -11.7}, "spread_across_methods_in_powers_of_ten": 5.9, "in_ωB97M-V": {"set_by": "the products' parting", "ΔH_kJ_per_mol": 273, "log10_of_the_prefactor_of_exp(−ΔH/RT)_per_s": 16.7}}, "400 °C": {"log10_of_the_rate_per_s": {"ωB97M-V": -4.5, "PBE0-D3(BJ)": -6.7, "r²SCAN-D4": -9.5, "ωB97M(2)": -7.8, "CCSD(T)": -7.5}, "spread_across_methods_in_powers_of_ten": 5.0, "in_ωB97M-V": {"set_by": "the products' parting", "ΔH_kJ_per_mol": 273, "log10_of_the_prefactor_of_exp(−ΔH/RT)_per_s": 16.7}}}, "species": [{"species": "TiCl3Br", "name": "bromotrichlorotitanium", "formula": "BrCl3Ti", "spin": "singlet", "starts_relaxed": {"by the learned potential": 16, "by DFT, until clearly higher": 3}, "in_PBE0-D3(BJ)": {"bonds_to_the_centre": [{"ligand": "Cl", "count": 3, "distances_Å": {"Ti–Cl": 2.162}, "bond_order": 1.08, "relaxed_force_constant_N_per_m": 268, "ligand's_intrinsic_charge_e": -0.29}, {"ligand": "Br", "count": 1, "distances_Å": {"Ti–Br": 2.311}, "bond_order": 1.12, "relaxed_force_constant_N_per_m": 226, "ligand's_intrinsic_charge_e": -0.26}], "angles_degrees": {"Br–Ti–Cl": [109], "Cl–Ti–Cl": [110]}, "centre's_charge_e": {"intrinsic": 1.14, "Bader": 2.03}, "dipole_moment_D": 0.22, "highest_filled_level_eV": -9.16, "orbital_gap_eV": 5.48, "zero_point_energy_kJ_per_mol": 14.2, "entropy_at_298_K_J_per_mol_K": 372, "strongest_harmonic_infrared_bands_[cm⁻¹,km/mol]": [[331, 13], [457, 107], [507, 278]], "atoms_Å": "Ti 0.000 0.000 0.000; Cl 0.081 1.508 1.547; Cl -0.544 -1.903 0.872; Cl -1.468 0.562 -1.485; Br 2.075 -0.181 -1.003"}}, {"species": "TiCl3", "name": "titanium trichloride", "formula": "Cl3Ti", "spin": "doublet", "⟨S²⟩_in_ωB97M-V": 0.753, "starts_relaxed": {"by the learned potential": 16, "by DFT, until clearly higher": 5}, "in_PBE0-D3(BJ)": {"bonds_to_the_centre": [{"ligand": "Cl", "count": 3, "distances_Å": {"Ti–Cl": 2.19}, "bond_order": 0.99, "relaxed_force_constant_N_per_m": 248, "ligand's_intrinsic_charge_e": -0.4}], "angles_degrees": {"Cl–Ti–Cl": [120]}, "centre's_charge_e": {"intrinsic": 1.18, "Bader": 1.81}, "centre's_intrinsic_spin_population": 1.08, "dipole_moment_D": 0.0, "highest_filled_level_eV": -7.67, "orbital_gap_eV": 4.49, "zero_point_energy_kJ_per_mol": 9.9, "entropy_at_298_K_J_per_mol_K": 333, "strongest_harmonic_infrared_bands_[cm⁻¹,km/mol]": [[503, 340]], "atoms_Å": "Ti 0.000 0.000 0.000; Cl 0.498 -2.129 0.122; Cl -1.982 0.623 -0.694; Cl 1.484 1.506 0.572"}}, {"species": "Br", "name": "bromine atom", "formula": "Br", "smiles": "[Br]", "spin": "doublet", "⟨S²⟩_in_ωB97M-V": 0.752}], "notes_on_the_results": {"doubts": ["ωB97M-V's reaction energy is 39 kJ/mol below CCSD(T)'s 330 (both electronic), so the main value is unsure."]}, "run_times": ["search over shapes, conformers and spins, with the learned potential OrbMol-v2, 2 runs (4 to 5 atoms): 13 to 17 s each on 4 vCPUs (AMD EPYC).", "PBE0-D3(BJ) relaxations and vibrations, in the DFT code, 3 runs (1 to 5 atoms): 7 to 348 s each on 4 vCPUs (AMD EPYC, Intel Xeon).", "single points in four functionals, with PBE0's charges and bond orders, in the DFT code, 3 runs (1 to 5 atoms): 12 to 96 s each on 4 vCPUs (AMD EPYC, Intel Xeon).", "CCSD(T) in a triple-zeta basis, and MP2 in a quadruple-zeta one, in the DFT code, 2 runs (4 to 5 atoms): 71 to 104 s each on 8 vCPUs (AMD EPYC).", "CCSD(T) in a triple-zeta basis, and MP2 in a quadruple-zeta one, in the DFT code (1 atoms): 4 s on 4 vCPUs (AMD EPYC).", "PBE0-D3(BJ) single points of the two unrelaxed fragments, in the DFT code (4 atoms): 13 s on 4 vCPUs (AMD EPYC)."]}